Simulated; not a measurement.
{"formula": "CdZnGe2P4", "space_group": "I-4", "property": "effective masses", "method": {"name": "r²SCAN without spin–orbit coupling or phonons, as the bare bands' conductivity masses, averaged over each edge's carriers at 300 K", "program": "The DFT code and BoltzTraP2 26.3.1", "known_error": "In our tests against HSE06 with spin–orbit coupling, r²SCAN's mean masses were 8% off for the electrons of 12 semiconductors and 13% off for the holes of nine, which were mostly too light."}, "notes": ["A carrier's mass is the harmonic mean over directions.", "The distance to the next band is the least at one k-point, among the states within 0.1 eV of the edge.", "Coordinates of k are in the reciprocal axes of the conventional cell.", "The remaining notes are on the crystal's structure and ground state.", "The gap in r²SCAN is typically 20 to 30% too narrow, by our tests."], "values": {"electron_mass_mₑ": 0.26, "electron_masses_by_direction_mₑ": {"in the ab plane": 0.26, "along c": 0.28}, "electron_density_of_states_mass_mₑ": 0.43, "effective_density_of_conduction_states_at_300_K_per_cm3": 7.2e+18, "conduction_bottom_at": "zone-boundary point k = (0.5, 0.5, 0)", "distance_to_the_next_conduction_band_eV": 0.3, "hole_mass_mₑ": 0.46, "hole_masses_by_direction_mₑ": {"in the ab plane": 0.48, "along c": 0.42}, "hole_density_of_states_mass_mₑ": 0.75, "effective_density_of_valence_states_at_300_K_per_cm3": 1.6e+19, "valence_top_at": "Γ", "distance_to_the_next_valence_band_eV": 0.01}, "structure": {"cell": {"a": 5.594, "c": 10.818}, "sites": [["Cd", "2a", 0, 0, 0], ["Zn", "2c", 0, 0.5, 0.25], ["Ge", "2b", 0, 0, 0.5], ["Ge", "2d", 0, 0.5, 0.75], ["P", "8g", 0.2311, 0.2379, 0.6302]], "relaxed_in": "r²SCAN", "starting_structure": "a calculated one from the Open Quantum Materials Database"}, "ground_state": {"method": "r²SCAN", "program": "dft", "energy_above_hull_meV_per_atom": 12, "magnetic_order": "none"}, "run_times": {"this_property": ["r²SCAN single point with band energies, 2 runs (8 atoms, 4×4×4 k-mesh): 15 s (bands at 67 k-points) and 20 s (bands at 97 k-points) on 4 vCPUs (AMD EPYC).", "r²SCAN single point with band energies, 4 runs (8 atoms, 4×4×4 k-mesh): from 11 s to 16 s (both of those: bands at 320 k-points) on 16 vCPUs, summing to 56 s.", "BoltzTraP2, band interpolation and Boltzmann transport (8 atoms, 5 bands, 688 irreducible k-points): 45 s on 4 vCPUs (AMD EPYC).", "Together these used 20 vCPU-minutes."]}}